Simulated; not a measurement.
{"formula": "BaAg2SiS4", "space_group": "I222", "property": "relaxed structure and formation energy", "method": {"name": "r²SCAN", "program": "dft", "known_error": "On compounds other than oxides and halides in our tests, it missed measured formation enthalpies by 0.06 eV per atom and volumes by 1.6% on average. Its competing phases and elements may have used any of our builds. Put on one zero, their energies agreed within 0.13 meV per atom in nine of ten, but about one magnetic run in fifty ended in another state."}, "notes": ["A learned potential took the relaxation's first steps, and DFT finished it. No distortion of lower symmetry was looked for, except any that an order of spins or orbitals brings, so the crystal may be unstable against one.", "The hull is built from a list of measured and predicted phases of these elements, in the same method. Most of those were relaxed by a learned potential and then loosely by DFT, which in a few left the potential's cell as it was.", "In our tests the cohesive energies of 22 transition metals missed by 0.4 eV per atom on average, and a compound carries its elements' errors in proportion.", "Our list of phases has no other structure of this formula, so none was compared.", "r²SCAN puts Cu's and Ag's filled d levels too high, so such a compound's gap is typically 0.6 to 1.1 eV too narrow, and can close."], "values": {"formation_energy_eV_per_atom": -1.071, "energy_above_hull_meV_per_atom": 0, "cohesive_energy_eV_per_atom": 4.1, "band_gap_eV": 1.37, "gap_is_direct": false, "least_direct_gap_eV": 1.69, "density_g_per_cm3": 4.56, "volume_Å3_per_atom": 23.18, "magnetic_order": "none", "dimensions_of_bonding": 3, "is_polar": false, "nearest_neighbours_Å": {"Si–S": 2.13, "Ag–S": 2.5, "Ba–S": 3.29}, "neighbours": {"Ag": "4 S (2 at 2.50 and 2 at 2.77 Å) [AgS₄, with angles of 93, 95, 130 and 161°]", "Ba": "8 S (4 at 3.29 and 4 at 3.30 Å) [BaS₈ triangular dodecahedron]", "Si": "4 S at 2.13 Å [SiS₄ tetrahedron]", "S": "1 Si at 2.13 Å, 2 Ag at 2.50 and 2.77 Å and 2 Ba at 3.29 and 3.30 Å"}, "shortest_distances_of_other_pairs_Å": {"Ag–Ag": 3.27, "Ag–Si": 3.72, "Ag–Ba": 3.82}, "lowest_mixture_of_other_formulas": [{"formula": "Ag8SiS6", "space_group": "Pna2_1", "share_of_atoms": 0.469, "formation_energy_eV_per_atom": -0.295, "structure_is_from": "the Materials Project"}, {"formula": "Ba2SiS4", "space_group": "P2_1/m", "share_of_atoms": 0.365, "formation_energy_eV_per_atom": -1.898, "structure_is_by_analogy": true}, {"formula": "BaSi2S5", "space_group": "Fd-3m", "share_of_atoms": 0.167, "formation_energy_eV_per_atom": -1.283, "structure_is_by_analogy": true}], "energy_above_that_mixture_meV_per_atom": -26}, "measured": ["Measured on Ag2BaSiS4 (tetragonal, I-42m): band gap 2.2 eV.", "Measured on BaSi(AgS2)2 (I-42m): band gap 2.2 eV (powder, diffuse reflectance).", "Measured on BaSi(AgS2)2 (I-42m): smallest direct gap 2.7 eV (powder, diffuse reflectance)."], "structure": {"cell": {"a": 6.692, "b": 6.915, "c": 8.014}, "sites": [["Ag", "4i", 0, 0, 0.2962], ["Ba", "2b", 0.5, 0, 0], ["Si", "2d", 0, 0.5, 0], ["S", "8k", 0.1831, 0.3179, 0.151]], "relaxed_in": "r²SCAN", "before_relaxation": {"source": "a calculated one, made by putting other elements into a structure from the Materials Project or the Crystallography Open Database and relaxing it with the learned potential PET-OMat", "space_group": "I222", "cell": {"a": 6.662, "b": 7.086, "c": 8.089}, "sites": [["Ag", "4i", 0, 0, 0.3067], ["Ba", "2b", 0.5, 0, 0], ["Si", "2d", 0, 0.5, 0], ["S", "8k", 0.1841, 0.3213, 0.1521]]}}, "notes_on_the_results": {"notes": ["Through its 4 S, Ag shares edges with 4 Ba, and corners with 4 Ag (Ag–S–Ag 135°) and 4 Si. Through its 8 S, Ba shares edges with 8 Ag and 2 Si, and corners with 8 Ba and 4 Si. Through its 4 S, Si shares edges with 2 Ba, and corners with 8 Ag and 4 Ba.", "The formation energy is relative to fcc Ag, bcc Ba, diamond Si and orthorhombic S₈.", "The relaxed crystal is itself among the listed phases, one from OQMD.", "No moments survive from a start with parallel spins.", "The band gap is indirect, from the zone-boundary point k = (0, 0, 1) to Γ. The least direct gap lies at the zone-boundary point k = (0, 0, 1). Here k is in the reciprocal axes of the conventional cell."]}, "run_times": {"relaxation_and_ground_state": ["The learned potential PET-MAD, first guess at the structure, which DFT may not use (8 atoms): 11 s on 4 vCPUs (AMD EPYC).", "r²SCAN single point, 2 runs (8 atoms): 13 s (6×6×6 k-mesh) and 14 s (4×4×4 k-mesh, spin-polarised) on 4 vCPUs.", "r²SCAN relaxation (8 atoms, 4×4×4 k-mesh, 9 steps): 20 s on 4 vCPUs (AMD EPYC).", "r²SCAN single point with band energies, 2 runs (8 atoms, 4×4×4 k-mesh): 9 s (bands at 8 k-points) and 17 s (bands at 70 k-points) on 4 vCPUs.", "Together these used 5.6 vCPU-minutes."]}}